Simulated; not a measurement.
{"formula": "MnCrNbO6", "space_group": "P4_2nm", "property": "electric field gradients and quadrupole couplings", "method": {"name": "r²SCAN+U (U = 1.7 eV on Mn and 1 eV on Cr)", "program": "dft", "known_error": "In our tests on 74 crystals, none a known magnet or with a U, 83 quadrupole couplings lay typically 10% from the measured ones, but small ones can be far off, and in four salts with nearly degenerate d orbitals Fe's Mössbauer splittings were mostly 1.6 to 3 times too large."}, "notes": ["The gradients are for atoms at rest. Vzz is the tensor's principal value of largest size. A coupling is the size of eQVzz/h, for the isotope's tabulated quadrupole moment Q (Stone, IAEA, INDC(NDS)-0833, 2021). A site's number counts its element's sites in the structure's order.", "The gradients are those of the magnetic state, whose order, uneven filling of the orbitals or slight distortion can give a site a gradient or an asymmetry that the structure's symmetry forbids. Where it makes a site's atoms differ, the largest is given. An NQR line leaves out the hyperfine field of that order, which would split it.", "The remaining notes are on the crystal's structure and ground state.", "In our tests on oxides, the gap in r²SCAN with a U missed measured ones by 0.5 eV on average, and was about as often too wide as too narrow.", "r²SCAN+U can choose the wrong magnetic order, or give one to a crystal that really has none."], "structure": {"cell": {"a": 4.575, "c": 8.883}, "sites": [["Mn", "2a", 0, 0, 0], ["Cr", "2a", 0, 0, 0.3325], ["Nb", "2a", 0, 0, 0.6636], ["O", "4c", 0.1903, 0.1903, 0.1621], ["O", "4c", 0.1929, 0.1929, 0.8381], ["O", "4c", 0.2043, 0.2043, 0.5026]], "relaxed_in": "r²SCAN+U (U = 1.7 eV on Mn and 1 eV on Cr)", "starting_structure": "a calculated one from the Alexandria database"}, "values": {"sites": {"Mn": {"Vzz_1e21_V_per_m2": -0.68, "asymmetry": 0.04, "isotope": "55Mn", "quadrupole_coupling_size_MHz": 5.45, "highest_NQR_line_MHz": 1.63}, "Cr": {"Vzz_1e21_V_per_m2": 0.77, "asymmetry": 0.03, "isotope": "53Cr", "quadrupole_coupling_size_MHz": 2.8, "highest_NQR_line_MHz": 1.4}, "Nb": {"Vzz_1e21_V_per_m2": -4.34, "asymmetry": 0.36, "Vzz_axis": "along c", "isotope": "93Nb", "quadrupole_coupling_size_MHz": 33.6, "highest_NQR_line_MHz": 5.54}, "O1": {"Vzz_1e21_V_per_m2": -6.85, "asymmetry": 0.67, "isotope": "17O", "quadrupole_coupling_size_MHz": 4.24, "highest_NQR_line_MHz": 1.18}, "O2": {"Vzz_1e21_V_per_m2": 6.88, "asymmetry": 0.65, "isotope": "17O", "quadrupole_coupling_size_MHz": 4.26, "highest_NQR_line_MHz": 1.19}, "O3": {"Vzz_1e21_V_per_m2": 7.19, "asymmetry": 0.72, "isotope": "17O", "quadrupole_coupling_size_MHz": 4.45, "highest_NQR_line_MHz": 1.23}}}, "ground_state": {"method": "r²SCAN+U", "program": "dft", "energy_above_hull_meV_per_atom": 10, "magnetic_order": "antiferromagnetic"}, "notes_on_the_results": {"notes": ["By Löwdin's projections, Nb's d orbitals hold 2.99 electrons, and dxy + dx²−y² − (dxz + dyz)/2 − dz² is +0.06, with z along the axis of Vzz. These counts move charge from anions to cations, so they compare only between sites with like neighbours, and to about 0.03 electron. A positive imbalance makes Vzz more positive, but uneven p orbitals, which aren't counted, often outweigh it."]}, "run_times": {"this_property": ["r²SCAN+U single point with electric field gradients (36 atoms, 128 k-points, spin-polarised): 47 s on 16 vCPUs (AMD EPYC).", "r²SCAN+U single point (36 atoms, 128 k-points, spin-polarised): 52 s on 16 vCPUs (AMD EPYC).", "Together these used 26 vCPU-minutes."]}}